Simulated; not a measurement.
{"formula": "YZr3", "space_group": "Pmmn", "property": "plasma frequency and Fermi velocity", "method": {"name": "r²SCAN", "program": "The DFT code and BoltzTraP2 26.3.1", "known_error": "In our tests on 28 metals, its plasma frequencies missed the measured ones by 13% in the median and were mostly too high, most of all in the magnets Fe and FeSn, at 1.7 and 2.6 times the measured."}, "notes": ["BoltzTraP2 interpolated the bands from 1152 irreducible k-points. The sums over the Fermi surface are at 300 K, without spin–orbit coupling. The plasma frequency is Drude's, unscreened. All electrons are taken to have one mean free path λ, which isn't calculated. Correlations that make electrons heavier are left out."], "structure": {"origin_choice": 2, "cell": {"a": 5.217, "b": 6.683, "c": 5.819}, "sites": [["Y", "2a", 0.25, 0.25, 0.1565], ["Zr", "2b", 0.25, 0.75, 0.1889], ["Zr", "4e", 0.25, 0.0052, 0.6588]], "relaxed_in": "r²SCAN", "starting_structure": "a calculated one from the Open Quantum Materials Database"}, "values": {"plasma_frequency_eV": 3.03, "rms_fermi_velocity_1e5_m_per_s": 3.62, "resistivity_times_mean_free_path_1e-16_ohm_m2": 21.0, "lowest_plasma_frequency_eV": 2.51, "highest_plasma_frequency_eV": 3.27, "resistivity_times_mean_free_path_along_best_axis_1e-16_ohm_m2": 18.4, "resistivity_times_mean_free_path_along_worst_axis_1e-16_ohm_m2": 29.6}, "ground_state": {"method": "r²SCAN", "program": "dft", "energy_above_hull_meV_per_atom": 77, "magnetic_order": "none"}, "notes_on_the_results": {"notes": ["The plasma frequency is 3.27 eV along c, 3.25 along b and 2.51 along a, with a root mean square of 3.03. On their own k-mesh, these sums have 0.68 states per eV and atom at the Fermi level.", "The resistivity times λ is 18.4 × 10⁻¹⁶ Ω m² along b, 18.4 along c and 29.6 along a, with a harmonic mean of 21.0."]}, "run_times": {"this_property": ["r²SCAN single point with band energies (8 atoms, 240 k-points, bands at 75 k-points): 33 s on 4 vCPUs (Intel Xeon).", "r²SCAN single point with band energies, 6 runs (8 atoms, 240 k-points): from 8 s (bands at 320 k-points) to 40 s (bands at 1,152 k-points) on 16 vCPUs, summing to 91 s.", "BoltzTraP2, band interpolation and Boltzmann transport, 4 runs (8 atoms, 12 bands): from 3 s (75 irreducible k-points) to 11 s (1,152 irreducible k-points) on 4 vCPUs (AMD EPYC), summing to 24 s.", "Together these used 28 vCPU-minutes."]}}